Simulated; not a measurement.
{"formula": "La4P2SeBr", "space_group": "P2/m", "property": "relaxed structure and formation energy", "method": {"name": "r²SCAN+rVV10", "program": "dft"}, "notes": ["A learned potential took the relaxation's first steps, and DFT finished it. No distortion of lower symmetry was looked for, except any that an order of spins or orbitals brings, so the crystal may be unstable against one.", "The hull is built from a list of measured and predicted phases of these elements, in the same method. Most of those were relaxed by a learned potential and then loosely by DFT, which in a few left the potential's cell as it was.", "The states at the Fermi level are averaged over about 0.1 eV.", "A label such as La1 counts that element's sites, in the structure's order.", "Our list of phases has no other structure of this formula, so none was compared."], "structure": {"cell": {"a": 7.367, "b": 4.251, "c": 7.582, "beta": 108.92}, "sites": [["La", "2m", 0.2508, 0, 0.7748], ["La", "2n", 0.2325, 0.5, 0.2192], ["P", "1a", 0, 0, 0], ["P", "1e", 0.5, 0.5, 0], ["Se", "1f", 0, 0.5, 0.5], ["Br", "1g", 0.5, 0, 0.5]], "relaxed_in": "r²SCAN+rVV10", "before_relaxation": {"source": "a calculated one from the Alexandria database", "space_group": "P2/m", "cell": {"a": 7.388, "b": 4.256, "c": 7.62, "beta": 108.73}, "sites": [["La", "2m", 0.2511, 0, 0.7764], ["La", "2n", 0.2312, 0.5, 0.2174], ["P", "1a", 0, 0, 0], ["P", "1e", 0.5, 0.5, 0], ["Se", "1f", 0, 0.5, 0.5], ["Br", "1g", 0.5, 0, 0.5]]}}, "values": {"formation_energy_eV_per_atom": -1.986, "energy_above_hull_meV_per_atom": 0, "cohesive_energy_eV_per_atom": 5.51, "band_gap_eV": 0.0, "states_at_fermi_level_per_eV_per_atom": 0.43, "unenhanced_sommerfeld_coefficient_mJ_per_K2_per_mol_of_atoms": 1.01, "density_g_per_cm3": 5.74, "volume_Å3_per_atom": 28.08, "magnetic_order": "none", "dimensions_of_bonding": 3, "is_polar": false, "nearest_neighbours_Å": {"La–P": 2.89, "La–Se": 3.13, "La–Br": 3.19}, "neighbours": {"La1": "3 P (1 at 2.89 and 2 at 2.96 Å), 2 Se at 3.13 Å and 1 Br at 3.19 Å [LaP₃Se₂Br octahedron, angles 85 to 93°]", "La2": "3 P (2 at 2.89 and 1 at 2.96 Å), 1 Se at 3.14 Å and 2 Br at 3.20 Å [LaP₃SeBr₂ octahedron, angles 83 to 95°]", "P1": "6 La at 2.89 Å", "P2": "6 La at 2.96 Å", "Se": "6 La (4 at 3.13 and 2 at 3.14 Å)", "Br": "6 La (2 at 3.19 and 4 at 3.20 Å)"}, "shortest_distances_of_other_pairs_Å": {"La–La": 3.92}, "lowest_mixture_of_other_formulas": [{"formula": "La2PBr", "space_group": "R-3m", "share_of_atoms": 0.5, "formation_energy_eV_per_atom": -1.842, "structure_is_from": "Alexandria"}, {"formula": "La2PSe", "space_group": "R-3m", "share_of_atoms": 0.5, "formation_energy_eV_per_atom": -2.127, "structure_is_from": "Alexandria"}], "energy_above_that_mixture_meV_per_atom": -2}, "notes_on_the_results": {"notes": ["Through its 3 P, 2 Se and 1 Br, La1 shares edges with 12 La, and corners with 6 La (La–P/Se/Br–La 180°). Through its 3 P, 1 Se and 2 Br, La2 shares edges with 12 La, and corners with 6 La (La–P/Se/Br–La 180°).", "The formation energy is relative to double hcp La, black P (measured enthalpies usually start from red P or else from white P, which lies higher), trigonal Se and solid Br₂.", "No lower state came from starting with parallel spins."], "on_the_method": {"known_error": "On compounds with a large volume per atom in our tests, it missed measured formation enthalpies by 0.06 eV per atom and volumes by 1.7% on average. Its competing phases and elements may have used any of our builds. Put on one zero, their energies agreed within 0.13 meV per atom in nine of ten, but about one magnetic run in fifty ended in another state."}}, "run_times": {"relaxation_and_ground_state": ["The learned potential PET-MAD, first guess at the structure, which DFT may not use (8 atoms): 14 s on 4 vCPUs (Intel Xeon).", "r²SCAN+rVV10 single point, 2 runs (8 atoms): 21 s (128 k-points, light settings) and 29 s (48 k-points, spin-polarised) on 4 vCPUs (Intel Xeon).", "r²SCAN+rVV10 single point, 3 runs (8 atoms): from 10 s (128 k-points, spin-polarised, light settings) to 17 s (384 k-points) on 16 vCPUs (Intel Xeon), summing to 40 s.", "r²SCAN+rVV10 relaxation (8 atoms, 168 k-points, 5 steps): 13 s on 16 vCPUs (Intel Xeon).", "r²SCAN+rVV10 single point with band energies (8 atoms, 224 k-points, bands at 311 k-points): 43 s on 16 vCPUs (AMD EPYC).", "Together these used 30 vCPU-minutes."]}}